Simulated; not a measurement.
{"formula": "Y4MgPt", "space_group": "F-43m", "property": "magnetic ground state among collinear orders", "method": {"name": "r²SCAN", "program": "dft", "known_error": "On metals with no moment on V to Ni or in an f shell in our tests, it told rightly whether a magnet has a net moment or is an antiferromagnet in 4 of 7, gave moments to 7 of 18 that have no magnetic order, and made weak magnets' moments several times too large. Its competing phases and elements may have used any of our builds. Put on one zero, their energies agreed within 0.13 meV per atom in nine of ten, but about one magnetic run in fifty ended in another state."}, "notes": ["The moments are spins alone, and a site's is that within a sphere whose radius is about 0.4 of its atom's shortest bond.", "A label such as Y1 counts that element's sites, in the structure's order.", "The values with spin–orbit coupling rest on a further run, with no atom moved and the spins started along c. All the others leave it out."], "caution": "Some of these results are doubtful; see the notes after them.", "structure": {"cell": {"a": 13.868}, "sites": [["Y", "16e", 0.0983, 0.0983, 0.0983], ["Y", "24f", 0.3148, 0, 0], ["Y", "24g", 0.5605, 0.25, 0.25], ["Mg", "16e", 0.3292, 0.3292, 0.3292], ["Pt", "16e", 0.892, 0.892, 0.892]], "relaxed_in": "r²SCAN", "starting_structure": "a calculated one from the Materials Project"}, "values": {"magnetic_order": "ferromagnetic", "kind_of_order_is_decided_in_this_method": false, "net_moment_μB_per_formula_unit": 0.49, "magnetisation_T": 0.034, "site_moments_μB": {"Y1": 0.04, "Y2": 0.04, "Y3": 0.04, "Mg": 0.03}, "spin_polarisation_at_fermi_level_percent": -14, "with_spin_orbit": {"net_spin_moment_μB_per_formula_unit": 0.6}, "without_it_on_the_same_k_points": {"net_spin_moment_μB_per_formula_unit": 0.75}}, "ground_state": {"method": "r²SCAN", "program": "dft", "energy_above_hull_meV_per_atom": 0}, "notes_on_the_results": {"notes": ["The polarisation is averaged over about 0.1 eV, and is negative since it favours the minority spin.", "The magnetic order is undecided, since a rougher run with opposed spins, which are slight within the atomic spheres, ended near or below parallel spins and wasn't followed up. The values are for the lowest of the other states. DFT often gives a metal weak moments that the real one lacks, so this one's may not be real.", "No state is clearly lower than this one, of those found from 12 collinear starts. One rougher run, whose opposed spins are slight within the atomic spheres, ended 0.2 meV per Y below parallel spins, and isn't counted among the other states.", "Its states at the Fermi level have no value with spin–orbit coupling, since the ground state and the further runs with it and without it don't all have the same net moment, which may or may not be the coupling's doing."]}}